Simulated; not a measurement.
{"formula": "ZnAs", "space_group": "P-1", "property": "plasma frequency and Fermi velocity", "method": {"name": "r²SCAN", "program": "The DFT code and BoltzTraP2 26.3.1", "known_error": "In our tests on 28 metals, its plasma frequencies missed the measured ones by 13% in the median and were mostly too high, most of all in the magnets Fe and FeSn, at 1.7 and 2.6 times the measured."}, "notes": ["BoltzTraP2 interpolated the bands from 11268 irreducible k-points. The sums over the Fermi surface are at 300 K, without spin–orbit coupling. The plasma frequency is Drude's, unscreened. All electrons are taken to have one mean free path λ, which isn't calculated. Correlations that make electrons heavier are left out."], "caution": "Some of these results are doubtful; see the notes after them.", "structure": {"cell": {"a": 4.184, "b": 4.19, "c": 5.823, "alpha": 107.08, "beta": 91.12, "gamma": 119.58}, "sites": [["Zn", "2i", 0.2217, 0.0644, 0.2072], ["As", "2i", 0.0949, 0.5572, 0.72]], "relaxed_in": "r²SCAN", "starting_structure": "a calculated one from the Alexandria database"}, "values": {"plasma_frequency_eV": 1.03, "rms_fermi_velocity_1e5_m_per_s": 4.44, "resistivity_times_mean_free_path_1e-16_ohm_m2": 222, "lowest_plasma_frequency_eV": 0.55, "highest_plasma_frequency_eV": 1.42, "resistivity_times_mean_free_path_along_best_axis_1e-16_ohm_m2": 129, "resistivity_times_mean_free_path_along_worst_axis_1e-16_ohm_m2": 617}, "ground_state": {"method": "r²SCAN", "program": "dft", "energy_above_hull_meV_per_atom": 46, "magnetic_order": "none"}, "notes_on_the_results": {"notes": ["The plasma frequency is 1.42 eV at 13° from the normal to the ab plane, 0.95 at 5° from [110] and 0.55 at 14° from [1−10], with a root mean square of 1.03. On their own k-mesh, these sums have 0.043 states per eV and atom at the Fermi level.", "The resistivity times λ is 129 × 10⁻¹⁶ Ω m² at 15° from the normal to the ab plane, 244 at 9° from [110] and 617 at 15° from [1−10], with a harmonic mean of 222.", "In this method it has few carriers, whose number rests on a slight overlap of the bands, so these figures are only rough.", "The remaining notes are on the crystal's structure and ground state.", "Another structure of this formula, a measured one (COD 4340532) in space group Pbca, lies 22 meV per atom below the crystal."]}, "run_times": {"this_property": ["r²SCAN single point with band energies, 11 runs (4 atoms, 600 k-points): from 5 s (bands at 320 k-points) to 18 s (bands at 2,817 k-points) on 16 vCPUs (AMD EPYC), summing to 2.2 min.", "BoltzTraP2, band interpolation and Boltzmann transport, 2 runs (4 atoms, 3 bands): 4 s (463 irreducible k-points) and 6 s (1,284 irreducible k-points) on 4 vCPUs (AMD EPYC).", "BoltzTraP2, band interpolation and Boltzmann transport, 2 runs (4 atoms, 3 bands): 26 s (3,866 irreducible k-points) and 5.2 min (11,268 irreducible k-points) on 32 vCPUs (AMD EPYC).", "Together these used 3.6 vCPU-hours."]}}